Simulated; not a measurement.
{"formula": "Mg6PdPt5", "space_group": "Cmmm", "property": "Bader charges", "method": {"name": "r²SCAN, with Bader's analysis of the density", "program": "our DFT code", "known_error": "In our tests on over 100 crystals, our DFT code's and VASP's mean charges of an element differed by 0.01 e in the median, and by about 0.3 e at most, in perchlorates, where our DFT code's match a calculation with all the electrons."}, "notes": ["Sites are numbered by element in the order of the structure's list, and are given only where an element's atoms differ by 0.05 e or more.", "A Bader charge is not an oxidation state: in a salt it's usually smaller, and in an alloy it also counts how the atoms share the space.", "Our own script averages the atoms' charges, and gives any maximum of the density on a bond between two like atoms of a non-metal or metalloid to those atoms.", "Electrons between the atoms, as in an electride, count as an atom's unless the density has a maximum there.", "The values leave out spin–orbit coupling."], "values": {"mean_charges_e": {"Mg": 1.62, "Pd": -1.19, "Pt": -1.7}, "charges_of_unlike_sites_e": {"Pt1": -1.72, "Pt2": -1.77, "Pt3": -1.63}, "mean_basin_volumes_Å3": {"Mg": 5.2, "Pd": 23.0, "Pt": 26.4}}, "structure": {"cell": {"a": 4.231, "b": 12.692, "c": 6.917}, "sites": [["Mg", "4k", 0, 0, 0.2504], ["Mg", "8n", 0, 0.3328, 0.2506], ["Pd", "2b", 0.5, 0, 0], ["Pt", "2c", 0.5, 0, 0.5], ["Pt", "4i", 0, 0.1666, 0], ["Pt", "4j", 0, 0.1665, 0.5]], "relaxed_in": "r²SCAN", "starting_structure": "a calculated one from the Alexandria database"}, "ground_state": {"method": "r²SCAN", "program": "our DFT code", "energy_above_hull_meV_per_atom": 1, "magnetic_order": "none"}, "run_times": {"this_property": ["Our DFT code, r²SCAN single point with Bader charges (12 atoms, 480 k-points): 38 s on 4 vCPUs (AMD EPYC)."]}}